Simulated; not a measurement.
{"formula": "Pr2NiO4", "space_group": "P4_2/ncm", "property": "electronic permittivity and Born charges", "method": {"name": "HSE06 perturbation theory, with the ions held, on the structure from r²SCAN+U (U = 2.4 eV on Ni), in its magnetic order and averaged over that order's domains", "program": "our DFT code", "known_error": "In our tests of HSE06 on 15 magnetic insulators, beside four in which it gave no value or didn't finish, the electronic permittivity was typically 6% from the measured one, and no crystal's mean error was much over 10%, except in two compounds of Eu, whose values were 20 and 51% too high, but no tested crystal had 4f in the core."}, "notes": ["The indices and the reflectance, at normal incidence, hold well below the gap and above the vibrations, and the polarisability is by Clausius and Mossotti's relation. A single permittivity is a mean over directions, and the single index and the reflectance follow from the mean electronic permittivity. The principal indices are listed lowest first, and the birefringence is their spread.", "Tensors have x along a and y in the plane of a and b, and a Born tensor is that of the atom at its site's listed position, with a row for each direction of the field. An element's sites are numbered in the structure's order.", "The structure's stability wasn't tested in HSE06.", "The remaining notes are on the crystal's structure and ground state.", "Pr is calculated as trivalent, with its 4f electrons held in the core, so their moment and levels are left out. Its PAW file is pslibrary's, regenerated with an added f projector that was set by agreement with VASP.", "Pr's filled 4f level can really lie above the anions' bands, and narrow the gap greatly.", "In our tests on oxides of divalent Mn or Ni, the gap in r²SCAN with a U was mostly too narrow, by up to 1.8 eV.", "r²SCAN+U can choose the wrong magnetic order, or give one to a crystal that really has none."], "structure": {"origin_choice": 2, "cell": {"a": 5.518, "c": 12.312}, "sites": [["Pr", "8i", 0.0125, 0.0125, 0.1361], ["Ni", "4c", 0, 0, 0.5], ["O", "4a", 0.75, 0.25, 0], ["O", "4e", 0.25, 0.25, 0.4781], ["O", "8i", 0.0426, 0.0426, 0.6776]], "relaxed_in": "r²SCAN+U (U = 2.4 eV on Ni)", "starting_structure": "a measured one from the Crystallography Open Database"}, "values": {"electronic_permittivity": 4.56, "refractive_index": 2.14, "principal_refractive_indices": [2.11, 2.11, 2.187], "birefringence": 0.077, "reflectance_below_the_gap": 0.131, "electronic_polarisability_Å3_per_formula_unit": 12.1, "electronic_permittivity_tensor": [[4.45, 0, 0], [0, 4.45, 0], [0, 0, 4.78]], "born_charges_e": [{"site": "Pr", "mean": 4.02, "tensor": [[3.82, 0.18, 0.04], [0.18, 3.82, 0.04], [0.14, 0.14, 4.42]]}, {"site": "Ni", "mean": 1.81, "tensor": [[1.8, 0.02, 0], [0.02, 1.8, 0], [0.09, 0.09, 1.82]]}, {"site": "O1", "mean": -2.35, "tensor": [[-2.44, 0.01, 0], [0.01, -2.44, 0], [0, 0, -2.19]]}, {"site": "O2", "mean": -2.4, "tensor": [[-2.5, 0.09, 0], [0.09, -2.5, 0], [0, 0, -2.2]]}, {"site": "O3", "mean": -2.55, "tensor": [[-2.26, 0.06, 0.21], [0.06, -2.26, 0.21], [0.28, 0.28, -3.14]]}]}, "ground_state": {"method": "r²SCAN+U", "program": "our DFT code", "energy_above_hull_meV_per_atom": 10, "magnetic_order_without_4f_moments": "antiferromagnetic"}, "run_times": {"this_property": ["Our DFT code, HSE06 single point (28 atoms, 16 k-points, spin-polarised): 6.7 min on 16 vCPUs (Intel Xeon).", "Our DFT code, HSE06 DFPT permittivity and Born charges with their ground state (28 atoms, 16 k-points, spin-polarised): 19 min on 32 vCPUs (Intel Xeon).", "Together these used 12 vCPU-hours."]}}